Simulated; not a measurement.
{"formula": "TaB2", "space_group": "P6/mmm", "property": "sound speeds, the Debye temperature, and rough estimates of the thermal conductivity", "method": {"name": "Christoffel's equation for sound, starting from the crystal as relaxed in rVV10", "program": "VASP 6.6.1", "run_in": "rVV10", "by_quantity": ["Debye temperature, longitudinal speed of sound, transverse speed of sound: rVV10, from the elastic constants"], "in_general": "The elastic constants, from strained cells in the ground state's own method, give the speeds and the Debye temperature. Cahill's model gives the conductivity of a glass, and Slack's formula a rough one for the crystal, with no scattering calculated and the anharmonicity guessed from Poisson's ratio. In our test on 51 measured crystals, with r²SCAN's elastic constants, Slack's was typically off by a factor of 2.6, either way. The ground state's own program gives the stresses. Our own scripts fit the elastic constants to them, and apply the published formulas."}, "structure": {"cell": {"a": 3.103, "c": 3.352}, "sites": [["Ta", "1a", 0, 0, 0], ["B", "2d", "1/3", "2/3", 0.5]], "relaxed_in": "rVV10", "starting_structure": "a measured one from the Crystallography Open Database"}, "values": {"longitudinal_sound_speed_of_a_polycrystal_in_km/s": 6.8, "shear_sound_speed_of_a_polycrystal_in_km/s": 3.99, "Debye_mean_of_the_sound_speeds_in_km/s": 4.4, "highest_sound_speed_in_any_direction_in_km/s": 7.02, "lowest_sound_speed_in_any_direction_in_km/s": 3.45, "acoustic_impedance_of_a_polycrystal_in_MRayl": 81.8, "Debye_temperature_from_the_elastic_constants_in_K": 623, "least_lattice_thermal_conductivity_at_300_K_by_Cahill's_model_in_W/(m_K)": 1.45, "lattice_thermal_conductivity_at_300_K_by_Slack's_formula_in_W/(m_K)": null}, "notes_on_the_results": {"notes": ["Sound, from the elastic constants by VASP's rVV10: in a polycrystal 6.80 km/s lengthwise and 3.99 in shear, from a bulk modulus of 301 GPa, a shear modulus of 191 GPa and a density of 12.04 g/cm³. Its acoustic impedance is 81.8 MRayl.", "The three waves' speeds in km/s are 6.99, 4.31 and 4.14 along a; 5.93, 4.14 and 4.14 along c. Over all directions they range from 3.45 to 7.02.", "Debye temperature: 623 K, from a mean speed of 4.40 km/s, which is over the single crystal's directions and weights the slowest waves most.", "Cahill's model gives 1.45 W/(m K) at 300 K for the conductivity that its lattice would have as a glass, which is roughly the least that it could have.", "In rVV10 it is a metal, whose electrons carry and scatter heat, so Slack's estimate is left out."]}, "run_times": {"this_calculation": ["The learned potential PET-OMat, finite-difference Hessian to precondition DFT's relaxation, 4 runs (3 atoms): 1 to 7 s each on 4 vCPUs (AMD EPYC), summing to 15 s.", "VASP, rVV10 relaxation in a fixed cell for the elastic constants, 4 runs (3 atoms, 12,672 k-points): from 56 s (1 step) to 6.1 min (2 steps) on 16 vCPUs, summing to 13 min.", "Together these used 3.5 vCPU-hours."]}}